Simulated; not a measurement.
{"property": "binding of a point defect to a dislocation", "host": "GaP", "host_structure": "zinc-blende", "dislocation": "perfect 60° dislocation", "burgers_vector": "1/2⟨110⟩, 3.86 Å long", "line": "⟨110⟩", "glide_plane": "{111}", "core": "P core", "form": "glide set, with a 5/7 ring and a single period (rings as seen along the line)", "defect": "Ge in place of Ga", "series": ["Substitutes for Ga, and its vacancy, at the perfect 60° dislocation (P core) in GaP, by defect", "Ge in place of Ga at the dislocations of GaP, by dislocation"], "definition": "The defect's energy in the perfect crystal less that at its best place found at the core, each over the same cell without it, so that a positive value means attraction. The defect is defined by the atoms added and removed, and may take any shape. The main value has the Fermi level at the middle of each method's own gap, and on each side the charge that HSE06 makes stable there, among those found. The cores' own bands keep their filling.", "cell": "A periodic cell of 576 atoms, 15.4 Å long along the line, has two straight dislocations of opposite sign. Each lies 19 Å from the nearest other, and the cell was strained to cancel its mean stress, except along the line. They were begun undissociated, and the cell is too small for widely split partials. The two cores are chemically unlike, and can carry opposite charges, which shifts each one's electrostatic potential. One dislocation takes the defect.", "method": "Plane-wave PAW DFT in our DFT code, at 0 K, with no vibrations or spin–orbit coupling. Every run has a cutoff of 330 eV (the middle of its fade, and below the program's default for many elements) and Gaussian smearing of 0.01 eV. r²SCAN relaxed the structures, at its own lattice. The values in HSE06 and a dielectric-dependent r²SCAN hybrid (10.7% exact exchange, which is 1/ε∞ in r²SCAN) are single points on those. Each supercell's energy follows our DFT code's search for lower electronic states, magnetic ones included. The reference is a perfect supercell of 576 atoms with the same length along the line. Forces are under 0.02 eV/Å, at the k-point (¼, ¼, ¼). Charged cells have Kumagai and Oba's correction, with r²SCAN's static permittivity (a mean of 11.4), and the two cells are aligned by the potential at the atoms farthest from the cores. A charge counts only where our own test finds its carriers bound to the defect, and not spread through the cell or along a core. A carrier that only a hybrid's own relaxation would trap is missed.", "search": "At the core the learned potential PET-MAD made 57 relaxations, from unlike sites and from random leaps. At each charge of the main search another learned potential relaxed 36 starts. DFT relaxed 13 structures: the lowest of those and some sites picked for their strain or bonding, and at other charges its own lowest and some with a bond opened. The perfect crystal was searched likewise, with 7 in DFT.", "known_errors": "This kind of calculation missed its small check against measurements. In Si, r²SCAN binds neutral O 44% and neutral B 90% more strongly than measured, and neutral Au 53% more weakly, though measurements average over sites. A weaker check of sites, mostly against images of nitride alloys, passed with 9 of 10: in eight cases in GaN, AlN and diamond (four from one experiment) r²SCAN puts the solute on the observed side of the core, as its size alone would, and in GaN it picks the dislocation that gathers more Al, but not the one that gathers more Mg. Binding energies in other hosts, and the charge levels, are unchecked. In 15 repeats, a cell with 1.8 times the atoms changed r²SCAN's binding by 0.025 eV (3%) on average, and by up to 0.08 eV (20%) for a charged dopant in GaAs. In 5, a longer line changed it by 0.016 eV (1%) on average. In 29 random cases, two searches from different seeds, one twice as wide and neither with exchanges of atoms, gave main values within 0.05 eV in 25. For a vacancy and an interstitial in SiC they differed by 0.6 and 0.7 eV (19 and 66%). In 6 cases the energy at some charge differed by over 0.1 eV, so the other charges and the levels are less sure. On 67 bindings in 14 semiconductors, r²SCAN in VASP differed by 0.024 eV (2%) on average, and at most by 0.18 eV (43%), for Cu in InP. That leaves out five in which VASP ended in another spin state, and those in which it gave no value. In 58 tests of r²SCAN, PBEsol and RPBE on small cells, these settings gave forces within 0.5% of those at 600 eV with the default cores.", "doubts": ["A charged defect's binding here includes the electrostatic potential of a charged line, which depends on the distance to the other core, and in a real crystal on its screening."], "charge": {"at_the_core": 1, "in_the_perfect_crystal": 1}, "binding_energy_eV": {"r²SCAN": 0.49, "HSE06": 0.52, "dielectric-dependent r²SCAN hybrid": 0.51}, "agreement": "All find attraction. They span 0.03 eV, or 6% of their mean size.", "by_charge": {"+1": {"r²SCAN at the core": "4 P at 2.29–2.35 Å, 0.0 μB", "r²SCAN in the perfect crystal": "4 P at 2.35 Å, 0.0 μB", "binding_eV": {"r²SCAN": 0.49, "HSE06": 0.52}}, "0": {"r²SCAN at the core": "leaves electrons in a band", "r²SCAN in the perfect crystal": "4 P at 2.42–2.43 Å, 1.0 μB"}, "−1": {"r²SCAN at the core": "leaves electrons in a band", "r²SCAN in the perfect crystal": "4 P at 2.46–2.48 Å, 0.0 μB, and metastable, as freeing carriers to a band gains 0.06 eV"}, "−3": {"r²SCAN at the core": "not calculated", "r²SCAN in the perfect crystal": "leaves electrons in a band"}}, "charge_levels": {"about": "Transitions between the charges that count, in eV above the perfect crystal's valence edge, so with no shallow, hydrogen-like ones. HSE06 has only the charges that r²SCAN makes stable, or nearly so, in or near its gap, at the core or in the crystal. The core's are given only within the window in which the clean core stays neutral, as judged by the clean array's bands and by opening or forming a bond to trap two carriers, with like trials of one. Here it's narrowed by a deeper trap, which separate runs found by relaxing a guest's charged form without the guest.", "r²SCAN": {"crystal's_gap": 1.85, "in_the_perfect_crystal": {"+1/0": 1.67}, "window": [0.46, 1.11], "at_the_core": "none found", "binding_eV_with_the_Fermi_level_at_the_window's_ends": [0.49, 0.49]}, "HSE06": {"crystal's_gap": 2.23, "in_the_perfect_crystal": {"+1/0": 2.05}, "window": [0.76, 1.51], "at_the_core": "none found", "binding_eV_with_the_Fermi_level_at_the_window's_ends": [0.52, 0.52]}}, "by_place": {"about": "r²SCAN's binding at each unlike place that it relaxed, with the charge +1 there and in the perfect crystal.", "columns": ["x from the core's middle (Å)", "y", "the clean site's volume (% over the crystal's)", "nearest atoms", "binding (eV)"], "rows": [[1.3, -2.6, -6.5, "4 P at 2.29–2.35 Å", 0.49], [-1.7, -2.6, -5.2, "4 P at 2.28–2.37 Å", 0.31], [2.8, 0.6, 1.0, "4 P at 2.30–2.46 Å", 0.27], [-2.0, 0.6, -1.5, "4 P at 2.33–2.45 Å", 0.14], [-8.0, 10.3, 0.2, "4 P at 2.35–2.36 Å", 0.04, "between the dislocations"], [1.1, 3.7, 10.9, "4 P at 2.37–2.51 Å", -0.2]]}, "structures_in_r²SCAN": {"about": "Of the main states. Atoms are given in Å from the guest, with z along the line, and at the core y normal to {111}. The crystal's nearest neighbours are 2.36 Å apart. A Löwdin charge depends on its basis, and suits only a comparison of the two places.", "clean_core": {"period_ang": 3.86, "in_7.71_ang_of_line": {"rings_of_3_4_5_or_7_atoms": {"5": 2, "7": 6}, "atoms_without_their_four_usual_neighbours": {"P bonded to 2 Ga and 1 P": 2, "P bonded to 3 Ga and 1 P": 2}}, "shortest_and_longest_bonds_ang": {"Ga–P": [2.29, 2.52], "P–P": [2.21, 2.21]}, "least_and_greatest_bond_angle_deg": [85, 137]}, "at_the_core": {"ang_from_the_core's_middle": 2.9, "side": "the extra half-plane's (compressed)", "clean_site's_Voronoi_volume_percent_over_the_crystal's": -6.5, "clean_site's_neighbours": {"P": 4}, "electron's_potential_energy_at_the_clean_site_over_the_far_atoms'_eV": 0.42, "nearest_atoms": "4 P at 2.29–2.35 Å", "ang_off_its_site": 0.04, "host_atoms_that_moved_over_0.3_bonds": 0, "Lowdin_charge_e": 0.32, "moment_added_to_the_cell_muB": 0.0, "charge_correction_eV": 0.07, "atoms": ["Ge 0.00 0.00 0.00", "P -2.08 -0.89 0.32", "P 1.08 -0.74 1.91", "P -0.50 2.26 -0.11", "P 1.07 -0.77 -1.94", "Ga -3.04 -0.01 -1.58", "P -2.42 2.25 -1.22", "Ga 3.19 0.17 1.60", "Ga 1.47 3.21 -0.89", "Ga -2.06 -3.20 0.21", "Ga -3.03 0.02 2.32", "P 2.69 2.47 1.14", "Ga 1.19 -3.09 1.92", "Ga 1.19 -3.11 -1.92", "Ga -0.01 0.06 -3.85", "Ga -0.01 0.06 3.88", "Ga 3.18 0.17 -2.23", "P -2.08 -0.88 -3.53", "P -2.42 2.28 2.63"]}, "in_the_perfect_crystal": {"nearest_atoms": "4 P at 2.35 Å", "ang_off_its_site": 0.0, "host_atoms_that_moved_over_0.3_bonds": 0, "Lowdin_charge_e": 0.33, "moment_added_to_the_cell_muB": 0.0, "charge_correction_eV": 0.07, "atoms": ["Ge 0.00 0.00 0.00", "P 0.00 2.35 0.00", "P -2.22 -0.78 0.00", "P 1.11 -0.78 1.92", "P 1.11 -0.78 -1.92", "Ga 3.36 0.02 1.92", "Ga 3.36 0.02 -1.92", "Ga -1.13 3.14 1.95", "Ga -1.13 3.14 -1.95", "Ga 1.11 -3.18 1.92", "Ga 1.11 -3.18 -1.92", "Ga 2.26 3.15 0.00", "Ga -3.34 0.02 1.95", "Ga -3.34 0.02 -1.95", "Ga -2.21 -3.18 0.00", "Ga -0.02 0.02 -3.87", "Ga -0.02 0.02 3.87"]}}, "run_times": ["r²SCAN relaxation of the host alone in the dipole's cell, with a search for lower electronic states, in our DFT code (576 atoms): 45 s on one H100.", "a search of a defect's sites and shapes, with the learned potential PET-MAD, 2 runs (576 atoms): 153 to 297 s each on 16 vCPUs (AMD EPYC 9755, Intel Xeon).", "r²SCAN relaxation of the defect in the dipole's cell, with a search for lower electronic states, in our DFT code, 13 runs (576 atoms): 43 to 305 s each on one H100.", "relaxations with a learned potential, and not DFT, 7 runs (576 atoms): 3 to 8 s each on one shared H100.", "HSE06 single point of the defect in the dipole's cell, with a search for lower electronic states, in our DFT code (576 atoms): 93 s on one H100.", "HSE06 single point of the host alone in the dipole's cell, with a search for lower electronic states, in our DFT code (576 atoms): 85 s on one H100.", "r²SCAN relaxation of carriers that the clean core traps, in the dipole's cell, with a search for lower electronic states, in our DFT code, 8 runs (576 atoms): 46 to 149 s each on one H100.", "r²SCAN relaxation of the host after the guest has left, in the dipole's cell, with a search for lower electronic states, in our DFT code, 2 runs (576 atoms): 64 s each on one H100.", "HSE06 single point of carriers that the clean core traps, in the dipole's cell, with a search for lower electronic states, in our DFT code, 2 runs (576 atoms): 87 to 97 s each on one H100.", "dielectric-dependent r²SCAN hybrid single point of the defect in the dipole's cell, with a search for lower electronic states, in our DFT code (576 atoms): 118 s on one H100.", "dielectric-dependent r²SCAN hybrid single point of the host alone in the dipole's cell, with a search for lower electronic states, in our DFT code (576 atoms): 116 s on one H100.", "r²SCAN relaxation of the host alone in the perfect supercell, with a search for lower electronic states, in our DFT code (576 atoms): 35 s on one H200.", "r²SCAN relaxation of the defect in the perfect supercell, with a search for lower electronic states, in our DFT code, 7 runs (576 atoms): 42 to 126 s each on one H100.", "HSE06 single point of the defect in the perfect supercell, with a search for lower electronic states, in our DFT code, 3 runs (576 atoms): 91 to 110 s each on one H100.", "HSE06 single point of the host alone in the perfect supercell, with a search for lower electronic states, in our DFT code (576 atoms): 79 s on one H200.", "dielectric-dependent r²SCAN hybrid single point of the defect in the perfect supercell, with a search for lower electronic states, in our DFT code (576 atoms): 122 s on one H100.", "dielectric-dependent r²SCAN hybrid single point of the host alone in the perfect supercell, with a search for lower electronic states, in our DFT code (576 atoms): 112 s on one H200."]}